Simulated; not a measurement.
{"film": "amorphous In–Ga–Zn oxide (In:Ga:Zn = 5:1:3)", "defect": "one added H", "method": "Plane-wave PAW DFT in VASP 6.6.1, with the potentials In_d, Ga_d_GW, Zn, O and H, at 450 eV, in a periodic amorphous cell of about 72 metal atoms, made self-consistent at the one k-point (¼, ¼, ¼). Each run begins with a rough one in PBEsol, which in a charged cell gives a BRMIX warning, as it starts from neutral atoms. Every run is a single point at a structure that r²SCAN relaxed in our DFT code, in a cell that a learned potential had quenched. A defect's structure is a minimum from a search about one site. It needn't be the lowest there, nor its charge the stable one. The cell has one defect for about 100 O, and a uniform background cancels any charge. Its O are matched to the perfect film's by the least movement, which also names any vacant site, and a distance from the defect is from the nearest of that site and its H. r²SCAN and LAK are meta-GGAs, and HSE06 is a screened hybrid. A shift is a core electron's binding energy, as XPS sees it, less its element's mean in the perfect cell. An initial-state shift has no hole, and is that of the depth of r²SCAN's 1s level, for the metals too. A shift with the hole comes from the cost in total energy of taking an electron from one atom's O 1s, In 3d, Ga 2p or Zn 2p shell and out of the cell, while the valence electrons relax, without spin, and the atoms and the other core electrons are held. That cost less the 1s level's depth is set against its mean over eight O, or two atoms of that metal, drawn at random from the perfect cell, and the difference is added to the initial-state shift. A defect's cell is aligned with the perfect one on the levels of the half of the atoms that lie furthest from the defect. The atoms described are any hydroxyl's O, the nearest metal to any H on metal and, where electrons are trapped, the nearby metal or pair of metals whose spheres gain most s electrons in r²SCAN. Beside an H, those must also match the metals that hold the electrons in our DFT code. If that leaves no O or no metal, the most changed one is added, which is that within 4 Å whose 1s level the defect moves most, up or down. In, Ga and Zn count as bonded to O within 2.65, 2.35 and 2.5 Å, and to H within 2.45, 2.2 and 2.25, and H to O within 1.3.", "film's_making": "The film is modelled by 6 cubic, periodic and stoichiometric cells of 168 atoms, with no surface and no hydrogen of their own. A learned potential cooled each from a melt, at 10 K/ps from 1,900 to 700 K, at no pressure. 2 more of this film's cells were dropped for beginning to crystallise. r²SCAN relaxed the cells to zero pressure, though a cube keeps a shear stress of about 1 GPa, and aged them: it put a vacancy (neutral, and +2) or a proton at each O, or a hydride beside each metal atom, relaxed, undid that and relaxed again, and kept any form that was over 0.04 eV lower with no O–O or metal–metal bond. A wider search can still find lower ones. A sputtered or ALD film isn't made so, and its structure may differ.", "known_errors": "An initial-state shift can have the wrong sign beside a defect: in our first 450 or so defects, r²SCAN's hole added 0.4 to 1.0 eV at a hydroxyl, and took 0.3 to 1.0 eV from a metal with trapped electrons, 0.2 ± 0.1 from a hydride's metal and 0.1 ± 0.2 from an O beside a vacancy. Beside a charged defect that was alone, with no free carriers, the shifts would be roughly 0.2 eV higher for each positive charge and lower for each negative one, which can be 100% of them, and that isn't added. The few drawn atoms leave the zero of the shifts with a hole unsure by about 0.04 eV, or 8% of a shift of 0.5 eV. In five defects' cells, a cutoff of 600 eV or four k-points moved r²SCAN's shifts by at most 0.01 eV, or 2% of their mean size. Between gases, such shifts were within about 5% of those of PySCF with all electrons, though each metal had only two or three gases. No larger cell was tried, and no second code has repeated a film.", "lab_check": "Against hydroxyls' measured O 1s shifts in eight crystalline hydroxides and oxyhydroxides, r²SCAN's were 14% (0.16 eV) off on average, mostly too small, which passes our bar of 25%. LAK's and HSE06's were 12% off. In amorphous InGaZnO₄, ZnGa₂O₄ and ZnAl₂O₄, seven separations of O 1s from a metal's line, less the same in that metal's own oxide, were 92% (0.23 eV) off in r²SCAN, which misses that bar, though the sources themselves scatter by 0.1 to 0.3 eV. The shifts of metal–metal bonds in GaSe and InSe had the right sign and were 33% too small, but are too few for a test. No shift at a vacancy or a hydride was checked.", "series": "XPS shifts: added H atoms in amorphous In–Ga–Zn oxide (In:Ga:Zn = 5:1:3)", "cell": {"name": "cell 5, site 160", "atoms_with_no_defect": "In40 Ga8 Zn24 O96", "side_Å": 12.97, "film's_density_g/cm³": 6.31}, "charge": "−1", "hydrogen_is": "H on metal", "atoms_within_4_Å_of_the_defect_or_described_below,_by_their_numbers_in_this_cell,_xyz_in_Å": "H 168: 0.00 0.00 0.00; Zn 49: -1.30 0.93 0.58; In 14: 0.74 0.75 -1.57; Zn 63: 1.52 0.63 1.85; O 160: -1.22 -0.29 -2.14; O 112: 2.14 1.34 0.17; O 137: -0.06 1.90 1.74; O 108: -2.27 -0.60 1.25; O 152: 0.33 -2.64 -0.93; Ga 43: -1.31 -2.06 -1.60; O 126: 2.43 -0.62 -1.70; O 129: 0.82 -0.85 2.88; O 132: 0.15 2.89 -1.23; O 165: -2.52 1.97 -0.52; In 8: -1.10 -1.85 2.43; Zn 69: 1.17 3.09 0.54; Ga 41: 2.01 -2.43 -1.79; In 1: -3.03 0.79 -2.25; In 6: 3.85 0.29 -0.27; O 111: -2.62 -2.85 -0.49; O 145: 0.25 -3.38 1.97; Ga 46: -3.65 -1.41 0.31", "about_this_form": ["This form came from a search for H on metal, which usually isn't the lowest at this charge: in r²SCAN a hydroxyl beside a metal–metal bond is often lower."], "atoms": [{"line": "O 1s of atom 160", "is": "the most changed O within 4 Å", "neighbours_(and_how_many_O_each_metal_has)": "Ga at 1.86 Å (4 O), In at 2.11 Å (5 O), In at 2.29 Å (5 O), In at 2.53 Å (6 O)", "from_the_defect_Å": 2.48, "in_the_perfect_film": "Ga at 1.88 Å (4 O), In at 2.15 Å (6 O), In at 2.23 Å (5 O), Zn at 2.26 Å (4 O)", "moved_from_there_Å": 0.75, "initial-state_shift_in_r²SCAN_eV": 0.26, "of_which_the_change_from_the_perfect_film_eV": -0.71, "shift_with_the_hole_eV": {"r²SCAN": 0.24, "LAK": 0.28, "HSE06": 0.27}}, {"line": "Zn 2p of atom 49", "is": "the nearest metal to an H on metal", "neighbours": "O at 1.93, 1.94 and 1.96 Å; H at 1.70 Å; nearest metal In at 2.96 Å", "from_the_defect_Å": 1.7, "in_the_perfect_film": "O at 1.90, 1.92, 1.92 and 2.26 Å; nearest metal In at 3.12 Å", "moved_from_there_Å": 0.15, "initial-state_shift_in_r²SCAN_eV": 0.46, "of_which_the_change_from_the_perfect_film_eV": -0.01, "shift_with_the_hole_eV": {"r²SCAN": 0.17, "LAK": 0.13, "HSE06": 0.17}}], "other_atoms_within_4_Å": {"columns": "the atom (and its neighbours), its distance from the defect in Å, its initial-state shift in r²SCAN, and the change in that from the perfect film, in eV", "rows": ["In 14 (5 O and 1 H, was 6 O) 1.89 0.32 -0.13", "Zn 63 (4 O) 2.48 0.26 -0.12", "O 112 (In2Zn2) 2.53 -0.12 -0.36", "O 137 (GaZn3) 2.57 0.04 -0.30", "O 108 (InGaZn) 2.66 0.25 -0.09", "O 152 (InGa2) 2.82 0.56 -0.04", "Ga 43 (4 O) 2.92 0.37 -0.11", "O 126 (In3Ga, was In2Ga) 3.03 0.15 -0.02", "O 129 (In3Zn) 3.12 0.22 -0.06", "O 132 (InZn3) 3.14 -0.11 -0.08", "O 165 (In2Zn2) 3.24 0.12 -0.04", "In 8 (5 O) 3.24 0.29 0.05", "Zn 69 (5 O) 3.35 -0.12 -0.08", "Ga 41 (4 O) 3.63 0.13 0.02", "In 1 (5 O) 3.86 -0.15 -0.32", "In 6 (5 O) 3.87 0.21 -0.12", "O 111 (Ga2Zn) 3.90 0.73 0.02", "O 145 (In3Zn) 3.92 0.23 0.04", "Ga 46 (4 O) 3.93 0.12 -0.03"]}, "initial-state_shifts_in_r²SCAN_of_the_cell's_96_O": {"mean_change_from_the_perfect_film_of_the_11_within_4_Å_eV": -0.15, "greatest_eV": {"here": 0.79, "at_the_same_sites_in_the_perfect_film": 0.98}, "number_over_+0.8_eV": {"here": 0, "at_the_same_sites_in_the_perfect_film": 2}}, "rough_addition_to_the_shifts_beside_the_defect_if_it_were_alone,_with_no_background_or_free_carriers,_as_a_point_charge_in_the_film's_calculated_static_permittivity_eV": -0.18, "mean_seconds_for_one_hole_on_16_vCPUs,_with_the_last_two_starting_from_r²SCAN's_orbitals": {"the start in PBEsol": 214, "r²SCAN": 360, "LAK": 482, "HSE06": 2166}, "run_times": ["r²SCAN ground state, with core levels and field gradients, in VASP, 2 runs (168 to 169 atoms): 779 to 848 s each on 16 vCPUs (AMD EPYC, Intel Xeon).", "single points with a core hole in r²SCAN, then LAK, then HSE06, in VASP, 2 runs (169 atoms): 2,437 to 4,010 s each on 16 vCPUs (AMD EPYC).", "LAK ground state, with core levels and field gradients, in VASP (169 atoms): 1,040 s on 16 vCPUs (AMD EPYC).", "HSE06 ground state, with core levels and field gradients, in VASP (169 atoms): 3,110 s on 16 vCPUs (AMD EPYC)."]}